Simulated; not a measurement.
{"material": "amorphous SiO₂/largely crystalline HfO₂ with an oxide layer of 75% Mg and 25% Pr", "family": "dipole layers between amorphous silica and largely crystalline hafnia", "design": {"dopant": "Mg", "codopant": "Pr", "share": 25}, "added_cations_1e14_per_cm2": {"Mg": 5.44, "Pr": 1.81}, "method": "Learned potentials made this structure. NEP89 quenched the two films, and PET-MAD relaxed them, and then, with every mass set to 25 u, melted the middle of the stack at 5000 K, held it at 3200 K for 4.5 ps, cooled it to 1400 K in 9 ps and then to 100 K, and relaxed it. r²SCAN in our DFT code at 500 eV (PAW, Γ point, dipole correction) then relaxed it for up to 12 steps, towards 0.12 eV/Å. Atoms tagged 0 stayed where the potentials put them, and those tagged 2 moved as one body. The undoped stacks' and crystalline oxides' values were calculated beforehand in our DFT code, with the same PAW files. A threshold shift is the vacuum step of a blank, which is the same stack with a layer of HfO₂, less this stack's. The learned potential is poor for open 4f shells, so it melted La in place of Pr, and only the DFT relaxation tells the two apart. There Pr is trivalent, with its 4f electrons held in the core, so their levels are left out of the gap.", "check_against_measurements": "This method missed its check: for six elements, differences between mean shifts were 0.32 V off, where 0.25 was allowed and predicting no change gives 0.44. That supports a large change's direction, and not its size. The other quantities are unchecked. No measured shift was compared for Pr.", "limits": "There is no silicon channel, gate metal or fixed charge, and the layer was put at the interface by hand. The potentials have no explicit long-range electrostatics. PET-MAD's energies favour large dipoles more than r²SCAN's do, so it probably exaggerates differences between layers. The slab's free faces can set its gap. The melt's height is fixed by an assumed volume for each oxide, which the added thickness mostly repeats.", "note": "This is one small glass. Its step scatters from glass to glass by 0.6 to 1.2 V, depending on the layer, so only the mean of many is a prediction. A state's shares are as our DFT code divides it among the atoms, and another division would give other shares.", "caution": "Some of these results are doubtful; see the notes after them.", "zero_of_the_shifts": "The blank only adds HfO₂ to HfO₂, which should shift nothing, yet its vacuum step lies 0.26 ± 0.05 V from that of the stack with no layer, for an unknown cause. So the zero of these shifts is unsure by about that much, and those from the blank were mostly more negative than the measured ones.", "threshold_shift_of_all_cells_V": {"mean": -0.412, "standard_error": 0.072, "cells": 128, "mean_from_the_stack_with_no_layer": -0.147}, "r2SCAN": {"vacuum_step_hafnia_less_silica_eV": 0.179, "slab_gap_eV": 3.329, "highest_filled_state_shares": {"O": 0.94, "Si": 0.0, "Hf": 0.04, "Mg": 0.02, "Pr": 0.0}, "lowest_empty_state_shares": {"O": 0.66, "Si": 0.25, "Hf": 0.01, "Mg": 0.05, "Pr": 0.03}, "threshold_shift_V": -1.729, "largest_force_left_eV_per_angstrom": 0.108, "dopants": {"Mg": {"effective_coordination_number": 3.97, "oxygen_bond_angstrom": 2.006, "share_of_its_oxygens_on_Si": 0.52, "share_of_its_oxygens_on_Hf": 0.52}, "Pr": {"effective_coordination_number": 5.07, "oxygen_bond_angstrom": 2.406, "share_of_its_oxygens_on_Si": 0.82, "share_of_its_oxygens_on_Hf": 0.18}}, "Si_O_Si_bridges": 41, "oxygens_on_one_Si": 14, "O_O_bonds": 0}, "structure_from_the_learned_potentials": {"cell_angstrom": [10.5, 10.5, 29.0], "elements": "O O Si O O O O O O O Si O O O Si Si O O Si Si O O Si Si O O Si O Si Si O Si Si Si Si Si O Si Si O Si O Si O O O O O Si O O O O O O Si O O O O O O O Si O O Si O O O O O Hf O O Hf O O O O O Hf Hf Hf O Hf O O O O Hf O O O Hf O O Hf Hf O O O O O O O Hf O O O Hf Hf Hf O O O O O O O O Hf O O O Hf Hf Hf O Hf O Hf O O Hf O O O O Hf Hf Hf O O Mg Pr O Mg Pr Mg O O O Mg O O Mg O Mg O O", "tags": "01011101001011010000100101111100011100000000010100001111011111011111100021121221221111222221221111221121121221112112212122112112122221121122122111111111111111111", "positions_angstrom": [[8.918, 8.432, 8.669], [3.601, 0.156, 12.943], [9.775, 1.052, 7.435], [7.758, 9.93, 10.421], [9.981, 8.694, 11.165], [5.584, 0.39, 11.404], [4.837, 8.443, 8.267], [10.093, 4.89, 14.522], [6.283, 1.078, 8.883], [0.777, 1.049, 6.848], [7.718, 6.157, 12.036], [5.702, 6.305, 5.838], [0.744, 0.42, 11.416], [4.85, 6.644, 10.222], [7.134, 6.383, 6.711], [8.997, 0.855, 14.395], [3.78, 4.45, 5.583], [2.109, 9.531, 5.723], [1.842, 8.138, 6.564], [5.511, 2.351, 8.237], [8.554, 6.581, 13.342], [2.535, 3.349, 7.537], [4.111, 5.93, 6.234], [8.531, 3.38, 10.684], [6.579, 3.515, 8.014], [9.447, 10.361, 13.174], [0.368, 1.493, 10.292], [3.462, 5.979, 12.27], [0.12, 9.671, 12.305], [8.65, 8.57, 10.253], [4.159, 5.885, 7.858], [8.142, 3.76, 7.736], [2.794, 3.078, 9.106], [3.288, 3.808, 16.435], [2.95, 4.387, 11.801], [8.585, 5.543, 14.654], [8.94, 2.442, 7.136], [2.239, 0.499, 6.421], [9.228, 8.556, 7.078], [8.087, 7.658, 6.309], [5.133, 6.892, 8.701], [8.111, 5.044, 6.711], [3.501, 2.99, 6.272], [4.367, 2.756, 9.306], [4.866, 2.257, 6.763], [10.008, 2.716, 11.099], [2.849, 6.98, 5.915], [4.946, 6.449, 16.116], [3.508, 9.333, 8.596], [3.264, 0.193, 7.702], [6.653, 6.576, 8.253], [2.259, 8.384, 8.133], [7.919, 7.22, 10.822], [1.534, 4.379, 12.585], [4.046, 3.376, 12.346], [4.264, 9.922, 11.675], [0.204, 7.961, 6.621], [2.63, 4.317, 10.179], [7.49, 2.146, 10.877], [6.132, 6.142, 12.389], [4.664, 8.395, 12.165], [1.183, 8.962, 13.281], [8.663, 4.085, 9.247], [6.8, 0.725, 10.386], [3.538, 9.732, 10.191], [8.263, 4.61, 11.702], [4.785, 6.819, 11.809], [1.742, 1.98, 9.638], [7.427, 4.432, 14.525], [9.102, 10.183, 6.826], [2.8, 1.732, 5.49], [9.939, 0.973, 9.055], [10.324, 8.064, 23.083], [6.756, 5.045, 17.792], [8.651, 2.664, 19.584], [6.823, 2.816, 23.086], [1.578, 5.199, 19.777], [1.576, 4.109, 23.457], [3.323, 1.34, 21.696], [5.055, 7.981, 19.654], [10.322, 9.315, 21.5], [3.323, 2.814, 23.084], [5.121, 1.104, 17.916], [10.235, 8.995, 19.486], [10.297, 10.332, 17.989], [8.469, 6.469, 18.083], [8.574, 1.67, 23.51], [3.323, 6.591, 21.698], [6.824, 6.59, 21.697], [8.572, 9.359, 23.458], [8.574, 5.478, 21.985], [8.534, 10.485, 19.852], [10.324, 6.593, 21.694], [1.572, 1.668, 23.508], [1.581, 0.977, 17.928], [8.579, 5.182, 19.743], [6.937, 2.309, 17.775], [10.381, 3.802, 19.319], [3.324, 8.065, 23.085], [5.073, 1.668, 23.509], [1.568, 10.442, 19.817], [9.949, 2.17, 14.448], [10.323, 1.342, 21.697], [4.971, 2.669, 19.315], [6.808, 7.622, 17.899], [5.074, 6.918, 23.51], [5.042, 6.534, 18.042], [6.822, 9.314, 21.501], [10.322, 4.066, 21.503], [5.176, 0.8, 15.877], [6.78, 9.035, 19.408], [8.618, 1.183, 18.196], [6.825, 8.063, 23.084], [1.455, 7.91, 19.582], [10.138, 7.715, 17.812], [5.069, 4.109, 23.458], [8.57, 4.11, 23.46], [3.286, 4.93, 17.69], [6.824, 1.341, 21.698], [8.426, 6.365, 16.014], [8.576, 6.918, 23.51], [5.073, 0.228, 21.985], [8.518, 7.906, 19.7], [1.595, 2.624, 19.414], [3.323, 4.065, 21.5], [3.277, 3.788, 19.435], [6.801, 3.75, 19.315], [1.572, 0.229, 21.982], [5.016, 5.17, 19.804], [5.073, 5.479, 21.985], [5.072, 9.359, 23.458], [8.572, 0.23, 21.985], [6.823, 4.064, 21.502], [3.253, 7.532, 17.999], [3.294, 9.019, 19.421], [1.571, 9.359, 23.456], [1.956, 4.14, 15.594], [10.394, 5.053, 17.703], [3.323, 9.313, 21.5], [10.323, 2.814, 23.086], [1.436, 6.603, 17.986], [1.572, 5.479, 21.985], [1.572, 6.918, 23.51], [8.945, 10.442, 15.774], [2.335, 10.197, 14.359], [1.69, 6.251, 14.235], [10.298, 2.367, 17.582], [0.06, 3.6, 16.034], [5.304, 2.15, 13.863], [6.909, 10.421, 15.783], [1.493, 0.132, 16.025], [1.34, 7.377, 16.041], [3.381, 10.437, 17.994], [10.422, 3.486, 13.091], [7.401, 1.125, 14.19], [5.19, 0.009, 19.794], [0.091, 9.187, 16.31], [3.177, 2.439, 17.364], [6.14, 4.997, 15.831], [6.902, 10.319, 17.769], [4.64, 3.698, 15.574]]}, "structure_after_r2SCAN": {"cell_angstrom": [10.5, 10.5, 29.0], "elements": "O O Si O O O O O O O Si O O O Si Si O O Si Si O O Si Si O O Si O Si Si O Si Si Si Si Si O Si Si O Si O Si O O O O O Si O O O O O O Si O O O O O O O Si O O Si O O O O O Hf O O Hf O O O O O Hf Hf Hf O Hf O O O O Hf O O O Hf O O Hf Hf O O O O O O O Hf O O O Hf Hf Hf O O O O O O O O Hf O O O Hf Hf Hf O Hf O Hf O O Hf O O O O Hf Hf Hf O O Mg Pr O Mg Pr Mg O O O Mg O O Mg O Mg O O", "tags": "01011101001011010000100101111100011100000000010100001111011111011111100021121221221111222221221111221121121221112112212122112112122221121122122111111111111111111", "positions_angstrom": [[8.918, 8.432, 8.669], [3.542, 0.141, 12.896], [9.775, 1.052, 7.435], [7.721, 9.926, 10.413], [9.92, 8.663, 11.152], [5.533, 0.395, 11.374], [4.837, 8.443, 8.267], [9.987, 5.049, 14.366], [6.283, 1.078, 8.883], [0.777, 1.049, 6.848], [7.647, 6.165, 11.95], [5.702, 6.305, 5.838], [0.716, 0.386, 11.381], [4.81, 6.65, 10.207], [7.134, 6.383, 6.711], [8.812, 0.938, 14.228], [3.78, 4.45, 5.583], [2.109, 9.531, 5.723], [1.842, 8.138, 6.564], [5.511, 2.351, 8.237], [8.489, 6.728, 13.186], [2.535, 3.349, 7.537], [4.111, 5.93, 6.234], [8.514, 3.374, 10.676], [6.579, 3.515, 8.014], [9.427, 10.334, 13.164], [0.363, 1.494, 10.292], [3.383, 6.002, 12.213], [0.083, 9.652, 12.271], [8.596, 8.558, 10.24], [4.159, 5.885, 7.858], [8.142, 3.76, 7.736], [2.794, 3.078, 9.106], [3.092, 3.853, 16.151], [2.8, 4.452, 11.69], [8.496, 5.726, 14.527], [8.94, 2.442, 7.136], [2.239, 0.499, 6.421], [9.228, 8.556, 7.078], [8.087, 7.658, 6.309], [5.133, 6.892, 8.701], [8.111, 5.044, 6.711], [3.501, 2.99, 6.272], [4.367, 2.756, 9.306], [4.866, 2.257, 6.763], [9.984, 2.704, 11.069], [2.849, 6.98, 5.915], [4.739, 6.531, 15.803], [3.508, 9.333, 8.596], [3.264, 0.193, 7.702], [6.653, 6.576, 8.253], [2.259, 8.384, 8.133], [7.811, 7.211, 10.715], [1.344, 4.533, 12.363], [3.802, 3.352, 12.215], [4.229, 9.905, 11.65], [0.204, 7.961, 6.621], [2.586, 4.395, 10.051], [7.463, 2.151, 10.862], [6.07, 6.101, 12.335], [4.653, 8.392, 12.149], [1.182, 8.893, 13.17], [8.663, 4.085, 9.247], [6.78, 0.727, 10.391], [3.502, 9.716, 10.18], [8.239, 4.625, 11.664], [4.731, 6.813, 11.792], [1.748, 1.986, 9.66], [7.37, 4.599, 14.41], [9.102, 10.183, 6.826], [2.8, 1.732, 5.49], [9.939, 0.973, 9.055], [10.094, 8.176, 22.797], [6.561, 5.15, 17.492], [8.413, 2.762, 19.273], [6.593, 2.928, 22.799], [1.369, 5.306, 19.492], [1.346, 4.221, 23.171], [3.094, 1.453, 21.41], [4.835, 8.072, 19.375], [10.092, 9.427, 21.213], [3.094, 2.927, 22.797], [4.884, 1.178, 17.662], [10.01, 9.099, 19.228], [10.082, 10.423, 17.742], [8.24, 6.595, 17.849], [8.344, 1.782, 23.224], [3.094, 6.704, 21.412], [6.595, 6.703, 21.411], [8.342, 9.471, 23.171], [8.344, 5.59, 21.699], [8.296, 10.587, 19.56], [10.094, 6.705, 21.408], [1.342, 1.78, 23.222], [1.354, 1.065, 17.679], [8.358, 5.275, 19.467], [6.691, 2.4, 17.474], [10.151, 3.885, 19.052], [3.094, 8.177, 22.798], [4.843, 1.781, 23.223], [1.348, 10.545, 19.545], [9.7, 2.286, 14.262], [10.093, 1.454, 21.411], [4.736, 2.764, 19.019], [6.577, 7.734, 17.608], [4.844, 7.031, 23.223], [4.826, 6.634, 17.746], [6.593, 9.426, 21.215], [10.093, 4.178, 21.217], [4.914, 0.745, 15.599], [6.549, 9.135, 19.136], [8.387, 1.263, 17.885], [6.595, 8.176, 22.798], [1.246, 8.016, 19.336], [9.936, 7.804, 17.6], [4.839, 4.221, 23.172], [8.34, 4.223, 23.173], [3.101, 4.988, 17.384], [6.594, 1.454, 21.412], [8.351, 6.66, 15.798], [8.346, 7.03, 23.224], [4.844, 0.34, 21.698], [8.277, 8.005, 19.436], [1.384, 2.732, 19.138], [3.093, 4.177, 21.213], [3.058, 3.896, 19.163], [6.576, 3.844, 19.018], [1.342, 0.341, 21.696], [4.799, 5.272, 19.5], [4.843, 5.591, 21.699], [4.843, 9.471, 23.172], [8.342, 0.342, 21.698], [6.593, 4.176, 21.215], [3.038, 7.611, 17.729], [3.072, 9.1, 19.153], [1.342, 9.471, 23.169], [1.779, 4.194, 15.288], [10.201, 5.131, 17.432], [3.094, 9.425, 21.214], [10.094, 2.927, 22.799], [1.214, 6.71, 17.757], [1.343, 5.591, 21.699], [1.342, 7.03, 23.224], [8.695, 10.619, 15.656], [2.343, 10.092, 14.368], [1.534, 6.367, 14.02], [10.09, 2.448, 17.329], [-0.119, 3.726, 15.854], [5.074, 2.066, 13.684], [6.682, 10.405, 15.534], [1.256, 0.199, 15.791], [1.15, 7.531, 15.826], [3.154, 10.506, 17.719], [10.321, 3.602, 13.006], [7.22, 1.101, 13.89], [4.96, 0.114, 19.51], [-0.135, 9.26, 16.085], [2.947, 2.484, 17.056], [5.906, 5.044, 15.549], [6.654, 10.41, 17.499], [4.458, 3.709, 15.303]]}, "notes_on_the_results": {"known_limit": "Where our DFT code holds a lanthanide's 4f shell in the core, it uses pslibrary's PAW files with an added f projector. That projector was set by agreement with VASP, so a repeat in VASP isn't wholly independent. "}, "run_times": ["melt and quench of 2 cells with the learned potential PET-MAD, 64 runs (161 atoms): 2,188 to 4,863 s each on 4 vCPUs (AMD EPYC, Intel Xeon).", "r²SCAN relaxation in our DFT code, 128 runs (161 atoms): 121 to 919 s each on 16 vCPUs (AMD EPYC, Intel Xeon).", "HSE06 single point in our DFT code, 4 runs (161 atoms): 596 to 662 s each on 16 vCPUs (AMD EPYC)."]}